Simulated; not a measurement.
{"formula": "MgHgSn2As4", "space_group": "I-4", "property": "Seebeck coefficient against doping and temperature", "of": {"carriers": "electrons"}, "method": {"name": "Boltzmann equation at a constant relaxation time, on r²SCAN's bands with spin–orbit coupling and without rVV10", "program": "The DFT code and BoltzTraP2 26.3.1", "known_error": "In our tests on six undoped semimetals at 300 K, it had the wrong sign in four, and missed the measured coefficients by 9 to 177 μV/K. In later tests with the DFT code on ScAs and WSi₂, whose bands overlap by over 1 eV, it had the right signs, and missed their small coefficients by up to 7 μV/K. In our tests on 18 doped crystals with gaps under 1 eV in r²SCAN, it missed 76 measured coefficients by 24 μV/K in the median, and nine in ten by under 100."}, "notes": ["BoltzTraP2 interpolated the bands from 183 k-points that symmetry leaves distinct, and misses further points near the edges by about 2 meV.", "The undoped values hang on the gap, and the coefficient above all on the assumption that electrons and holes have the same relaxation time.", "Each mass is that of one parabolic band with as many electrons and the same conductivity or Seebeck coefficient. Those are of the electrons alone, and count the undoped crystal's own among them.", "The values without an axis are for grains of all orientations side by side.", "While one sign of carrier conducts, the coefficient depends on how the relaxation time changes with energy, and not on its length. The second set of values has scattering in proportion to the density of states, which in doped crystals missed measurements by more, nearly always falling short, and sometimes had the wrong sign.", "Doping only moves the Fermi level in the static crystal's bands, which is crude at 10²¹ per cm³. Phonon drag and polarons are left out, and whether the crystal can be so doped or so heated isn't calculated.", "The remaining notes are on the crystal's structure and ground state.", "The ground state's two gaps alone don't show whether spin–orbit coupling has inverted the bands."], "caution": "Some of these results are doubtful; see the notes after them.", "structure": {"cell": {"a": 6.095, "c": 11.921}, "sites": [["Mg", "2a", 0, 0, 0], ["Hg", "2c", 0, 0.5, 0.25], ["Sn", "2b", 0, 0, 0.5], ["Sn", "2d", 0, 0.5, 0.75], ["As", "8g", 0.2467, 0.2518, 0.8766]], "relaxed_in": "r²SCAN+rVV10", "starting_structure": "a calculated one from the Open Quantum Materials Database"}, "values": {"net_doping_per_cm3": [1e+18, 1e+19, 1e+20, 1e+21], "seebeck_coefficient_microvolt_per_K": {"300 K": [-81, -36, null, null], "600 K": [-111, -72, null, null], "900 K": [-87, -101, null, null]}, "seebeck_coefficient_with_scattering_by_density_of_states_microvolt_per_K": {"300 K": [-11, 1, null, null], "600 K": [-39, 0, null, null], "900 K": [-37, -8, null, null]}, "seebeck_coefficient_by_axis_microvolt_per_K": {"a": {"300 K": [-82, -37, null, null], "600 K": [-113, -73, null, null], "900 K": [-90, -103, null, null]}, "c": {"300 K": [-79, -35, null, null], "600 K": [-107, -71, null, null], "900 K": [-80, -98, null, null]}}, "conductivity_over_relaxation_time_1e18_per_ohm_m_s": {"300 K": [0.66, 3.3, null, null], "600 K": [0.83, 3.1, null, null], "900 K": [1.6, 3.0, null, null]}, "conductivity_over_relaxation_time_by_axis_1e18_per_ohm_m_s": {"a": {"300 K": [0.67, 3.4, null, null], "600 K": [0.85, 3.2, null, null], "900 K": [1.6, 3.1, null, null]}, "c": {"300 K": [0.64, 3.1, null, null], "600 K": [0.8, 2.9, null, null], "900 K": [1.5, 2.8, null, null]}}, "undoped_seebeck_coefficient_microvolt_per_K": {"300 K": -148, "600 K": -97, "900 K": -77}, "undoped_seebeck_coefficient_with_scattering_by_density_of_states_microvolt_per_K": {"300 K": -123, "600 K": -57, "900 K": -41}, "undoped_seebeck_coefficient_by_axis_microvolt_per_K": {"a": {"300 K": -150, "600 K": -99, "900 K": -81}, "c": {"300 K": -145, "600 K": -91, "900 K": -69}}, "undoped_conductivity_over_relaxation_time_1e18_per_ohm_m_s": {"300 K": 0.12, "600 K": 0.64, "900 K": 1.5}, "undoped_conductivity_over_relaxation_time_by_axis_1e18_per_ohm_m_s": {"a": {"300 K": 0.12, "600 K": 0.65, "900 K": 1.5}, "c": {"300 K": 0.12, "600 K": 0.62, "900 K": 1.4}}, "undoped_carriers_of_each_sign_per_cm3": {"300 K": 1.1e+17, "600 K": 1.1e+18, "900 K": 3.6e+18}, "fermi_level_above_the_conduction_band_bottom_eV": {"300 K": [0.13, 0.34, null, null], "600 K": [0.13, 0.33, null, null], "900 K": [0.18, 0.31, null, null]}, "conductivity_mass_in_electron_masses": {"300 K": [0.043, 0.086, null, null], "600 K": [0.055, 0.09, null, null], "900 K": [0.078, 0.099, null, null]}, "seebeck_mass_in_electron_masses": {"300 K": [0.028, 0.056, null, null], "600 K": [0.036, 0.058, null, null], "900 K": [0.05, 0.064, null, null]}, "highest_power_factor_over_relaxation_time_1e10_W_per_m_K2_s": {"300 K": 0.46, "600 K": 1.7, "900 K": 4.1}, "doping_at_that_power_factor_per_cm3": {"300 K": 3e+18, "600 K": 3e+19, "900 K": 3e+19}, "seebeck_coefficient_at_that_power_factor_microvolt_per_K": {"300 K": -58, "600 K": -51, "900 K": -79}, "with_a_coefficient_of_at_least_100_microvolt_per_K": {"highest_power_factor_over_relaxation_time_1e10_W_per_m_K2_s": {"300 K": 0.44, "600 K": 1.5, "900 K": 3.1}, "doping_at_that_power_factor_per_cm3": {"300 K": 4e+17, "600 K": 3e+18, "900 K": 1e+19}, "seebeck_coefficient_at_that_power_factor_microvolt_per_K": {"300 K": -115, "600 K": -100, "900 K": -101}}, "gap_of_these_bands_eV": 0.1}, "ground_state": {"method": "r²SCAN+rVV10", "program": "dft", "energy_above_hull_meV_per_atom": 13, "magnetic_order": "none"}, "notes_on_the_results": {"notes": ["The undoped crystal's own electrons and holes change the coefficient by 10 μV/K or more up to 10¹⁸ per cm³ at 600 K and up to 10¹⁸ at 900 K, and the second set's often at heavier doping and lower temperature too. Those values hang on the gap, and on giving electrons and holes the same relaxation time. r²SCAN usually makes a gap too narrow. HSE06 gives these bands a gap of 0.41 eV.", "The bands have a gap of 0.10 eV, against a gap of 0.19 eV without spin–orbit coupling. A narrow gap or an overlap can change much with the method, and these results with it.", "Within 0.3 eV of their bottom, the conduction bands have minima at Γ (one valley).", "A null Seebeck coefficient at one doping is where the Fermi level would lie over 0.5 eV beyond the gap, which wasn't calculated.", "The highest power factor is sought among the dopings of 10¹⁷ to 10²¹ per cm³ that give the coefficient the carriers' own sign, and leave the Fermi level within 0.5 eV of the gap. At 600 and 900 K it is still rising at one of those limits. At 300, 600 and 900 K its coefficient is under 100 μV/K in size, so the carriers' own conduction of heat would leave a poor thermoelectric.", "The remaining notes are on the crystal's structure and ground state.", "In r²SCAN+rVV10, a gap as narrow as this crystal's is often half the real one, or less."]}, "run_times": {"this_property": ["r²SCAN single point, 2 runs (8 atoms): 10 s (4×4×4 k-mesh) and 21 s (200 k-points) on 4 vCPUs (Intel Xeon Platinum 8259CL).", "r²SCAN single point with band energies, 3 runs (8 atoms, 5×5×5 k-mesh): from 15 s (bands at 3 k-points) to 30 s (bands at 97 k-points) on 4 vCPUs (Intel Xeon), summing to 62 s.", "r²SCAN+SOC single point with band energies, 4 runs (8 atoms, 75 k-points): from 17 s (bands at 15 k-points) to 46 s (bands at 77 k-points) on 16 vCPUs (AMD EPYC), summing to 2.0 min.", "BoltzTraP2, band interpolation and Boltzmann transport (8 atoms, 8 bands, 183 irreducible k-points): 9 s on 4 vCPUs (Intel Xeon).", "BoltzTraP2, band interpolation and search for valleys (8 atoms, 8 bands, 183 irreducible k-points): 10 s on 4 vCPUs (Intel Xeon).", "Together these used 39 vCPU-minutes."]}}